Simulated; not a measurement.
{"formula": "CeHfFe2H6", "space_group": "R-3m", "property": "orbital make-up of the electronic states", "method": {"name": "r²SCAN, with Löwdin's projections of the states", "program": "our DFT code", "known_error": "In our tests on 61 crystals, our DFT code and VASP agreed within 0.05 eV on a centre and 1 point on a share nine times in ten, but another choice of orbitals often changes a share by 10 to 60% of itself, and typically moves a centre by 0.1 eV, or by 0.3 for an early metal's d and 0.7 for a metal's p."}, "notes": ["Our DFT code projects the states on free atoms' orbitals, made orthogonal by Löwdin's method, and our own script averages over energy, so counts and shares are approximate.", "A shell's centre is the mean energy of the middle 80% of its filled states, over all its element's atoms, and its marks are the means around their 10% and 90% points. Its count includes its share of the bonds, so a formally empty shell has one too.", "Energies are from the valence-band top, and states are counted down to −12 eV, or −17 for Ce 5d and Hf 5d. A shell may have gaps between its marks, so its centre is a mean and needn't be a level. Weight in a distant band can pull a mark far out, and the centre too.", "The shares of the highest filled and the lowest empty state are means over any states that are degenerate with them. Those within 0.3 eV can differ, since a flatter band nearby can outweigh that state.", "The rest of the states lies in shells that aren't named, such as most elements' outer s, or in no orbital, as between the atoms. Most metals' empty p shells aren't projected on, so their neighbours' counts and shares take in part of that weight.", "The d shell of Ce is wide enough to take in part of the neighbours' states, so its weight in the filled states can be too high.", "These states are calculated without spin–orbit coupling, which would split Ce 4f and Hf 5d.", "The remaining notes are on the crystal's structure and ground state.", "r²SCAN leaves the 4f electron of trivalent Ce at the Fermi level, which can make an insulator a metal. A partly filled 4f shell has several states in r²SCAN, and a calculation can end in one that is up to 0.1 eV per atom above the lowest.", "Beside the open 4f shell of trivalent Ce, Eu or Yb, the gap in r²SCAN usually opens at the 4f levels, and was 4 to 8 times too narrow in our tests on five oxides.", "r²SCAN can choose the wrong magnetic order, or give one to a crystal that really has none.", "r²SCAN puts the magnetic metals Cr, Fe and Co too low in energy beside many of their compounds, so this crystal's energy above the hull may be too high."], "caution": "The crystal's structure or ground state is in some doubt; see the notes after the results.", "structure": {"cell": {"a": 4.456, "c": 16.417}, "sites": [["Ce", "3a", 0, 0, 0], ["Hf", "3b", 0, 0, 0.5], ["Fe", "6c", 0, 0, 0.2096], ["H", "18h", 0.1636, 0.8364, 0.4004]], "relaxed_in": "r²SCAN", "starting_structure": "a calculated one from the Alexandria database"}, "values": {"filled_shells": {"Ce 5d": {"electrons_per_atom": 2.0, "centre_eV": -3.86, "lower_mark_eV": -6.8, "upper_mark_eV": -1.0}, "Ce 4f": {"electrons_per_atom": 1.2, "centre_eV": -0.29, "lower_mark_eV": -2.6, "upper_mark_eV": 0.0}, "Hf 5d": {"electrons_per_atom": 3.1, "centre_eV": -2.97, "lower_mark_eV": -6.1, "upper_mark_eV": -1.1}, "Fe 3d": {"electrons_per_atom": 6.9, "centre_eV": -1.69, "lower_mark_eV": -4.2, "upper_mark_eV": -0.6}, "H 1s": {"electrons_per_atom": 1.1, "centre_eV": -5.37, "lower_mark_eV": -7.5, "upper_mark_eV": -2.7}}, "shares_within_0.3_eV_of_the_valence_band_top_percent": {"Ce 4f": 78, "Fe 3d": 14, "Ce 5d": 2, "Hf 5d": 2, "H 1s": 1, "the rest": 3}, "shares_within_0.3_eV_of_the_conduction_band_bottom_percent": {"Fe 3d": 54, "Ce 4f": 20, "Ce 5d": 10, "Hf 5d": 9, "H 1s": 2, "the rest": 5}, "shares_of_the_highest_filled_state_percent": {"Ce 4f": 97, "Fe 3d": 2}, "shares_of_the_lowest_empty_state_percent": {"Fe 3d": 56, "Ce 4f": 20, "Ce 5d": 10, "Hf 5d": 8, "H 1s": 2, "the rest": 5}}, "ground_state": {"method": "r²SCAN", "program": "our DFT code", "energy_above_hull_meV_per_atom": 91, "magnetic_order": "ferrimagnetic"}, "notes_on_the_results": {"notes": ["The remaining notes are on the crystal's structure and ground state.", "In its magnetic order, a distortion shifts atoms by up to 0.03 Å, which is averaged out in the structure that is given."]}, "run_times": {"this_property": ["Our DFT code, r²SCAN single point with density of states (10 atoms, 8×8×8 k-mesh, 15×15×15 k-mesh for the density of states, spin-polarised): 62 s on 16 vCPUs (Intel Xeon)."]}}